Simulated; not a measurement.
{"formula": "Y3Sc", "space_group": "Pmmn", "property": "Bader charges", "method": {"name": "r²SCAN, with Bader's analysis of the density", "program": "our DFT code", "known_error": "In our tests on over 100 crystals, our DFT code's and VASP's mean charges of an element differed by 0.01 e in the median, and by about 0.3 e at most, in perchlorates, where our DFT code's match a calculation with all the electrons."}, "notes": ["Sites are numbered by element in the order of the structure's list, and are given only where an element's atoms differ by 0.05 e or more.", "A Bader charge is not an oxidation state: in a salt it's usually smaller, and in an alloy it also counts how the atoms share the space.", "Our own script averages the atoms' charges, and gives any maximum of the density on a bond between two like atoms of a non-metal or metalloid to those atoms.", "Electrons between the atoms, as in an electride, count as an atom's unless the density has a maximum there.", "The remaining notes are on the crystal's structure and ground state.", "r²SCAN can give a metal moments that are too large, or that the real one lacks, and can choose the wrong order."], "structure": {"origin_choice": 2, "cell": {"a": 5.733, "b": 7.113, "c": 6.168}, "sites": [["Y", "2a", 0.25, 0.25, 0.1558], ["Y", "4e", 0.25, 0.0015, 0.6698], ["Sc", "2b", 0.25, 0.75, 0.1713]], "relaxed_in": "r²SCAN", "starting_structure": "a calculated one from the Alexandria database"}, "values": {"mean_charges_e": {"Y": 0.25, "Sc": -0.74}, "charges_of_unlike_sites_e": {"Y1": 0.04, "Y2": 0.35}, "mean_basin_volumes_Å3": {"Y": 30.2, "Sc": 35.3}}, "ground_state": {"method": "r²SCAN", "program": "our DFT code", "energy_above_hull_meV_per_atom": 24, "magnetic_order": "ferromagnetic"}, "run_times": {"this_property": ["Our DFT code, r²SCAN single point with Bader charges (8 atoms, 360 k-points, spin-polarised): 35 s on 16 vCPUs (AMD EPYC)."]}}